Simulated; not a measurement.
{"formula": "C8H20NiO4P2S4", "space_group": "P2_1/c", "property": "spin–orbit splittings at the band edges", "method": {"name": "r²SCAN with spin–orbit coupling", "program": "dft", "known_error": "In our tests on 11 semiconductors with no atom heavier than tellurium, r²SCAN's split-off energies were typically 5% under the measured ones (in Carrier and Wei, arXiv:cond-mat/0403409), while its gaps are usually too narrow, and its spin splittings have had only one test against measurement (Sakano et al., arXiv:1205.3005)."}, "notes": ["The bands, and so the gap, were made self-consistent with spin–orbit coupling, with no atom moved.", "The crystal has an inversion, which with time reversal keeps every level twofold, so no band's spins are split.", "Coordinates of k are in the reciprocal axes of the conventional cell."], "caution": "The crystal's structure or ground state is in some doubt; see the notes after the results.", "structure": {"cell": {"a": 10.094, "b": 9.81, "c": 8.712, "beta": 104.54}, "sites": [["Ni", "2a", 0, 0, 0], ["H", "4e", 0.0948, 0.0638, 0.569], ["H", "4e", 0.1455, 0.608, 0.12], ["H", "4e", 0.178, 0.5468, 0.8514], ["H", "4e", 0.2855, 0.0899, 0.4379], ["H", "4e", 0.3369, 0.5817, 0.9868], ["H", "4e", 0.3093, 0.1856, 0.1844], ["H", "4e", 0.3875, 0.7066, 0.3172], ["H", "4e", 0.4282, 0.0477, 0.2208], ["H", "4e", 0.461, 0.7321, 0.6659], ["H", "4e", 0.4916, 0.1579, 0.6443], ["C", "4e", 0.1806, 0.5074, 0.0932], ["C", "4e", 0.2502, 0.5117, 0.9597], ["C", "4e", 0.4036, 0.1458, 0.1612], ["C", "4e", 0.481, 0.7462, 0.2924], ["P", "4e", 0.2393, 0.0575, 0.8957], ["O", "4e", 0.2807, 0.0414, 0.7335], ["O", "4e", 0.3794, 0.1211, 0.9913], ["S", "4e", 0.0753, 0.1751, 0.8844], ["S", "4e", 0.185, 0.6152, 0.4849]], "relaxed_in": "r²SCAN+rVV10", "starting_structure": "a measured one from the Crystallography Open Database"}, "values": {"r²SCAN_gap_without_the_coupling_eV": 1.66, "r²SCAN_gap_with_the_coupling_eV": 1.63, "valence_top_at": "Γ", "conduction_bottom_at": "near k = (0, 0.42, 0)", "valence_spin_splitting_meV": 0, "valence_spin_splitting_coefficient_α_eV_Å": 0, "conduction_spin_splitting_meV": 0, "conduction_spin_splitting_coefficient_α_eV_Å": 0}, "ground_state": {"method": "r²SCAN+rVV10", "program": "dft", "energy_above_hull_meV_per_atom": 96, "magnetic_order": "none"}, "notes_on_the_results": {"notes": ["Without the coupling, neither edge is a threefold level that lies clear of the other bands, so no split-off energy is given.", "The remaining notes are on the crystal's structure and ground state.", "Its volume ends 9% smaller than in the measured structure from which it began. The calculation leaves out thermal and zero-point expansion.", "In our tests on crystals of molecules, so narrow a gap in r²SCAN+rVV10 was typically 40 to 50% narrower than HSE06's."]}, "run_times": {"this_property": ["r²SCAN single point, 2 runs (78 atoms): 18 s (12 k-points) and 35 s (48 k-points) on 16 vCPUs (Intel Xeon).", "r²SCAN single point with band energies, 2 runs (78 atoms, 12 k-points): 16 s (bands at 30 k-points) and 58 s (bands at 60 k-points) on 16 vCPUs.", "r²SCAN+SOC single point with band energies (78 atoms, 12 k-points, with a search for the band edges over many further k-points): 87 s on 16 vCPUs (Intel Xeon).", "Together these used 57 vCPU-minutes."]}}